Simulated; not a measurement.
{"material": "amorphous B₀.₇Sr₀.₃O₁.₃₅ on GaN", "family": "amorphous insulators on GaN and silicon carbide", "design": {"channel": "GaN", "host": "B", "guest": "Sr", "share": 0.3, "nitrogen": 0}, "what": "one cell of amorphous B₀.₇Sr₀.₃O₁.₃₅", "formula": "Sr16B36O70", "method": "Quenched from the melt with the learned potential PET-MAD, which also gave the vibrations, and relaxed with its cell in r²SCAN (our DFT code). The gap with vibrations is from one snapshot, so its difference from the gap at rest is noisy. A gap is at Γ. It passes over one filled level for every 20 anions, and up to as many empty ones that are spread over fewer than ten atoms. The optical permittivity is from r²SCAN in VASP.", "check_against_measurements": {"summary": "Barriers for holes were compared with 18 photoemission values from three groups, mostly of simple oxides on GaN. A change of insulator within one group's values was 0.63 eV off, against 1.03 eV for predicting no change, but among the metal oxides alone it was hardly better than predicting no change. Barriers for electrons failed the same check (1.6 eV off, no better than no change), and oxynitrides, the interface's own dipole and the other properties are unchecked.", "properties": {"barrier for holes": {"bar": "missed, with an error in a change of 0.63 eV, where 0.5 was allowed and predicting no change gives 1.03", "least_change_taken_as_resolved": "0.65 eV"}}, "failed": {"barrier for electrons": "an error in a change of 1.63 eV, against a bar of 0.50 and 1.60 for predicting no change"}}, "known_limit": "Against 12 measured cases on GaN and SiC, ten of this method's conduction edges were within about 0.8 eV, as often high as low. MgO's was about 3 eV too low, and that of an oxide of Al and Ti 1.5 eV too high. So a change in the barrier for electrons between insulators was no better than predicting none.", "caveats": ["By our own rule, a cell is partly crystallised if its cations' strongest Bragg peak is over half a perfect crystal's. Glassy ones have 0.15 to 0.4 of it, and some lie between.", "The hybrid's gaps of these glasses can miss those of real films by about 2 eV either way. Silica's is 9.9 eV against a measured 8.9 (Afanas'ev and Stesmans, 2000), and MgO's barriers on GaN are 2.3 eV for holes and 0.1 for electrons, against a measured 1.2 and 2.8 (Supardan and colleagues, 2019)."], "quench_ps": 15.0, "partly_crystallised": false, "density_g_cm3": 2.799, "optical_permittivity_zz": 2.335, "gap_ev": {"r2scan": 4.625, "hse06": 5.716, "dielectric_dependent_pbe0": 8.197, "dielectric_dependent_pbe0_with_vibrations": 7.824}, "cations": {"B": {"anions_around": 2.972, "median_bond_angstrom": 1.393}, "Sr": {"anions_around": 7.125, "median_bond_angstrom": 2.581}}, "largest_force_left_ev_angstrom": 0.058, "structure_from_learned_potential": {"lattice_angstrom": [[12.16, 0.0, 0.0], [0.0, 12.16, 0.0], [0.0, 0.0, 12.16]], "sites_fractional": [["B", 0.2722, 0.7264, 0.558], ["O", 0.707, 0.1545, 0.7763], ["O", 0.8575, 0.1262, 0.6562], ["O", 0.9474, 0.6344, 0.7468], ["B", 0.4265, 0.4773, 0.286], ["B", 0.7429, 0.6125, 0.1205], ["O", 0.616, 0.601, 0.9003], ["Sr", 0.1165, 0.8938, 0.7153], ["B", 0.1017, 0.0605, 0.498], ["B", 0.3954, 0.5154, 0.1408], ["Sr", 0.7836, 0.3313, 0.5004], ["O", 0.6953, 0.8787, 0.649], ["O", 0.85, 0.1843, 0.3763], ["O", 0.1845, 0.2254, 0.1856], ["Sr", 0.1006, 0.1746, 0.9019], ["B", 0.6403, 0.9786, 0.3376], ["B", 0.5854, 0.825, 0.6226], ["O", 0.436, 0.4552, 0.3913], ["B", 0.1987, 0.295, 0.2611], ["B", 0.1584, 0.6947, 0.9466], ["O", 0.6805, 0.6118, 0.4255], ["Sr", 0.273, 0.8976, 0.9956], ["O", 0.0189, 0.7836, 0.3369], ["O", 0.7906, 0.7517, 0.7791], ["O", 0.5936, 0.4269, 0.9212], ["O", 0.4735, 0.1543, 0.14], ["O", 0.3742, 0.7171, 0.9743], ["Sr", 0.5138, 0.5702, 0.57], ["O", 0.9588, 0.0403, 0.2761], ["O", 0.929, 0.4783, 0.4873], ["Sr", 0.9689, 0.6741, 0.5046], ["O", 0.9465, 0.2486, 0.7832], ["O", 0.4201, 0.2738, 0.4756], ["B", 0.7441, 0.1354, 0.6684], ["O", 0.74, 0.9575, 0.3192], ["O", 0.4721, 0.532, 0.7803], ["O", 0.3425, 0.9994, 0.1806], ["O", 0.6486, 0.479, 0.7339], ["O", 0.2013, 0.8406, 0.2781], ["B", 0.9231, 0.5358, 0.8243], ["B", 0.5292, 0.026, 0.9182], ["O", 0.4907, 0.8917, 0.6217], ["O", 0.347, 0.6873, 0.4828], ["Sr", 0.1587, 0.035, 0.2613], ["B", 0.9428, 0.5825, 0.0338], ["B", 0.9019, 0.1137, 0.3222], ["Sr", 0.8393, 0.9555, 0.5321], ["B", 0.0994, 0.642, 0.1396], ["B", 0.4116, 0.0752, 0.1602], ["Sr", 0.852, 0.811, 0.2308], ["O", 0.1356, 0.6571, 0.2458], ["O", 0.3351, 0.1278, 0.6897], ["O", 0.5417, 0.9956, 0.3622], ["O", 0.5167, 0.8166, 0.1492], ["B", 0.007, 0.954, 0.0555], ["O", 0.1571, 0.1337, 0.4502], ["O", 0.046, 0.9841, 0.5387], ["B", 0.7574, 0.4549, 0.7568], ["B", 0.0078, 0.425, 0.5447], ["O", 0.3715, 0.5718, 0.2392], ["O", 0.8106, 0.3744, 0.699], ["O", 0.0956, 0.0103, 0.05], ["O", 0.3814, 0.3672, 0.8212], ["B", 0.1184, 0.7696, 0.2899], ["B", 0.5912, 0.7433, 0.175], ["O", 0.7567, 0.5958, 0.2427], ["B", 0.3969, 0.4544, 0.7473], ["B", 0.6754, 0.6246, 0.3122], ["O", 0.1679, 0.6874, 0.5688], ["O", 0.4506, 0.968, 0.9574], ["O", 0.9752, 0.5618, 0.9302], ["O", 0.3734, 0.5278, 0.0347], ["Sr", 0.4019, 0.8305, 0.3234], ["O", 0.7893, 0.7712, 0.4549], ["Sr", 0.153, 0.5387, 0.7315], ["O", 0.2141, 0.3623, 0.3379], ["B", 0.6941, 0.7203, 0.4707], ["B", 0.8944, 0.7333, 0.7302], ["O", 0.6806, 0.125, 0.5813], ["Sr", 0.4679, 0.2979, 0.0021], ["Sr", 0.2213, 0.551, 0.4053], ["O", 0.116, 0.4573, 0.5461], ["O", 0.9358, 0.8068, 0.6581], ["B", 0.3839, 0.8806, 0.5774], ["O", 0.9803, 0.3314, 0.6084], ["B", 0.2916, 0.2964, 0.8167], ["B", 0.3273, 0.6204, 0.9763], ["O", 0.8091, 0.5148, 0.8349], ["B", 0.5794, 0.5109, 0.8248], ["O", 0.3089, 0.1969, 0.8743], ["B", 0.9317, 0.3517, 0.7184], ["O", 0.3548, 0.9399, 0.4909], ["O", 0.238, 0.0204, 0.8304], ["O", 0.6807, 0.5216, 0.0761], ["O", 0.9822, 0.4437, 0.7744], ["B", 0.6407, 0.0991, 0.8412], ["O", 0.999, 0.0614, 0.7769], ["O", 0.2241, 0.5976, 0.9297], ["B", 0.7039, 0.7926, 0.7239], ["O", 0.3078, 0.8106, 0.6304], ["O", 0.4511, 0.4233, 0.1859], ["O", 0.5983, 0.749, 0.7224], ["O", 0.1949, 0.3208, 0.7738], ["Sr", 0.5606, 0.7866, 0.9414], ["O", 0.3421, 0.4661, 0.6528], ["O", 0.5528, 0.141, 0.9041], ["O", 0.9222, 0.898, 0.0649], ["B", 0.638, 0.518, 0.9749], ["O", 0.5857, 0.6865, 0.2767], ["O", 0.1445, 0.7712, 0.8722], ["B", 0.4878, 0.3565, 0.4557], ["O", 0.8475, 0.6295, 0.0685], ["Sr", 0.4819, 0.0942, 0.5448], ["O", 0.5876, 0.3826, 0.4901], ["B", 0.2982, 0.1049, 0.7907], ["O", 0.599, 0.7567, 0.5229], ["Sr", 0.2374, 0.2899, 0.5692], ["B", 0.936, 0.1433, 0.7408], ["O", 0.135, 0.7151, 0.0588], ["O", 0.6818, 0.7201, 0.1082], ["O", 0.0229, 0.5651, 0.117], ["O", 0.6271, 0.9866, 0.8625]]}, "structure_after_r2scan": {"lattice_angstrom": [[12.468, 0.21, 0.05], [0.21, 11.756, -0.173], [0.05, -0.173, 11.79]], "sites_fractional": [["B", 0.2899, 0.7266, 0.5567], ["O", 0.7414, 0.1151, 0.8066], ["O", 0.864, 0.1219, 0.6583], ["O", 0.9575, 0.6392, 0.7497], ["B", 0.4145, 0.464, 0.2735], ["B", 0.725, 0.5875, 0.1268], ["O", 0.6134, 0.5838, 0.8969], ["Sr", 0.1251, 0.8922, 0.7026], ["B", 0.1029, 0.0698, 0.4842], ["B", 0.3984, 0.4984, 0.125], ["Sr", 0.7512, 0.3326, 0.5142], ["O", 0.7129, 0.8885, 0.6551], ["O", 0.8323, 0.1635, 0.4009], ["O", 0.1604, 0.2589, 0.1034], ["Sr", 0.1008, 0.1804, 0.9092], ["B", 0.6318, 0.9691, 0.3415], ["B", 0.6069, 0.8278, 0.6455], ["O", 0.4085, 0.4431, 0.3821], ["B", 0.1697, 0.3515, 0.1589], ["B", 0.1621, 0.6888, 0.9472], ["O", 0.6821, 0.5824, 0.4436], ["Sr", 0.2738, 0.8949, 0.9801], ["O", 0.9921, 0.8172, 0.3632], ["O", 0.8164, 0.7776, 0.7983], ["O", 0.6057, 0.4015, 0.8991], ["O", 0.4947, 0.1308, 0.1202], ["O", 0.373, 0.707, 0.966], ["Sr", 0.4974, 0.571, 0.5494], ["O", 0.9623, 0.1303, 0.2384], ["O", 0.9143, 0.4599, 0.4907], ["Sr", 0.9715, 0.6584, 0.507], ["O", 0.9595, 0.2445, 0.7857], ["O", 0.3873, 0.2585, 0.4611], ["B", 0.756, 0.1345, 0.6892], ["O", 0.7281, 0.9374, 0.3224], ["O", 0.4894, 0.5131, 0.7543], ["O", 0.3374, 0.012, 0.1691], ["O", 0.6706, 0.475, 0.7194], ["O", 0.1626, 0.9008, 0.3087], ["B", 0.9308, 0.5435, 0.8319], ["B", 0.532, 0.0117, 0.912], ["O", 0.5123, 0.8977, 0.6377], ["O", 0.3455, 0.6924, 0.4599], ["Sr", 0.1531, 0.0898, 0.2332], ["B", 0.9288, 0.6045, 0.045], ["B", 0.8956, 0.1489, 0.3177], ["Sr", 0.856, 0.9492, 0.5168], ["B", 0.0896, 0.684, 0.1512], ["B", 0.42, 0.068, 0.1448], ["Sr", 0.8393, 0.7776, 0.2361], ["O", 0.1264, 0.7069, 0.2598], ["O", 0.3293, 0.1425, 0.689], ["O", 0.5366, 0.9987, 0.3676], ["O", 0.4971, 0.7959, 0.1796], ["B", 0.012, 0.9415, 0.066], ["O", 0.1505, 0.1481, 0.4354], ["O", 0.0525, 0.9971, 0.5357], ["B", 0.7762, 0.459, 0.7534], ["B", 0.0052, 0.4204, 0.5378], ["O", 0.3728, 0.5642, 0.2223], ["O", 0.8337, 0.373, 0.6988], ["O", 0.0929, 0.0012, 0.0441], ["O", 0.3861, 0.3625, 0.8127], ["B", 0.0909, 0.8194, 0.3157], ["B", 0.5715, 0.7182, 0.2008], ["O", 0.7445, 0.5639, 0.2495], ["B", 0.4011, 0.4488, 0.7358], ["B", 0.6685, 0.5945, 0.3274], ["O", 0.1849, 0.7047, 0.5745], ["O", 0.4496, 0.9567, 0.9419], ["O", 0.9751, 0.5794, 0.944], ["O", 0.3848, 0.5095, 0.0151], ["Sr", 0.3698, 0.8609, 0.3321], ["O", 0.7912, 0.7447, 0.4596], ["Sr", 0.1542, 0.5477, 0.7319], ["O", 0.1837, 0.4385, 0.2192], ["B", 0.7014, 0.6962, 0.4899], ["B", 0.9091, 0.7454, 0.7355], ["O", 0.6793, 0.1541, 0.6152], ["Sr", 0.4782, 0.2813, 0.9827], ["Sr", 0.2174, 0.5619, 0.3863], ["O", 0.1033, 0.4728, 0.5216], ["O", 0.9468, 0.8101, 0.6526], ["B", 0.4083, 0.874, 0.5994], ["O", 0.0096, 0.3308, 0.6144], ["B", 0.2935, 0.3005, 0.8223], ["B", 0.3295, 0.6078, 0.9697], ["O", 0.818, 0.5275, 0.8341], ["B", 0.5916, 0.4946, 0.8073], ["O", 0.3098, 0.1989, 0.8836], ["B", 0.9495, 0.3502, 0.723], ["O", 0.3626, 0.9413, 0.5239], ["O", 0.2414, 0.0207, 0.8233], ["O", 0.6703, 0.4935, 0.0739], ["O", 0.9923, 0.4452, 0.7883], ["B", 0.6556, 0.0749, 0.8546], ["O", 0.0067, 0.0503, 0.7793], ["O", 0.2249, 0.5847, 0.937], ["B", 0.7272, 0.8157, 0.7456], ["O", 0.3531, 0.7812, 0.6419], ["O", 0.4449, 0.3999, 0.1748], ["O", 0.6254, 0.7736, 0.7579], ["O", 0.1972, 0.3325, 0.7875], ["Sr", 0.5588, 0.7732, 0.9594], ["O", 0.3359, 0.4707, 0.6486], ["O", 0.5476, 0.1179, 0.8572], ["O", 0.9364, 0.8819, 0.0942], ["B", 0.636, 0.4943, 0.9663], ["O", 0.5744, 0.6534, 0.3002], ["O", 0.1488, 0.7569, 0.8619], ["B", 0.4557, 0.3404, 0.4473], ["O", 0.8231, 0.6149, 0.0707], ["Sr", 0.489, 0.1067, 0.5634], ["O", 0.5526, 0.3618, 0.4865], ["B", 0.2982, 0.1096, 0.7915], ["O", 0.6156, 0.7389, 0.5545], ["Sr", 0.2225, 0.2885, 0.5796], ["B", 0.9448, 0.1346, 0.7418], ["O", 0.1441, 0.7252, 0.0609], ["O", 0.6589, 0.6968, 0.1265], ["O", 0.9944, 0.6312, 0.1402], ["O", 0.6437, 0.9759, 0.9158]]}, "run_times": ["r²SCAN and HSE06 on the channel's crystal in our DFT code (4 atoms): 11 s on 16 vCPUs (Intel Xeon).", "melt, quench and vibrations of the glass with PET-MAD, 6 runs (122 atoms): 3,415 to 3,608 s each on 4 vCPUs (AMD EPYC).", "r²SCAN relaxation of the glass in our DFT code, 6 runs (122 atoms): 306 to 1,105 s each on 16 vCPUs (AMD EPYC, Intel Xeon).", "levels of the glass in our DFT code, once with HSE06 and twice with dielectric-dependent PBE0, 6 runs (122 atoms): 267 to 363 s each on 16 vCPUs (AMD EPYC).", "melt and quench of the insulator on the channel with PET-MAD, 10 runs (304 atoms): 1,252 to 2,907 s each on 16 vCPUs (AMD EPYC).", "r²SCAN relaxation of the stack in our DFT code, 10 runs (394 atoms): 636 to 1,874 s each on 16 vCPUs (Intel Xeon)."]}